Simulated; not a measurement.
{"formula": "ZnV2Se4", "space_group": "I4_1/amd", "property": "magnetic moments under pressure", "method": {"name": "r²SCAN, from cells of slightly less and more volume with the shape and atoms relaxed, at 0 K", "program": "dft", "known_error": "In our tests of r²SCAN on three strongly magnetic metals, the net moment's fall with pressure was within 12% of the measured one in two of them, but three times too small in YFe₂, and in 29 crystals whose d ln m/d ln V was 1 or more, another meta-GGA found no magnetic order in half, and typically differed by a factor of two in the rest."}, "notes": ["The remaining notes are on the crystal's structure and ground state.", "Without a U, r²SCAN can turn an insulating sulfide or selenide with moments into a metal, as r²SCAN did GaV₄S₈ in our tests, though most such metals had no gap in HSE06 either.", "r²SCAN can give a metal moments that are too large, or that the real one lacks, and can choose the wrong order."], "structure": {"origin_choice": 2, "cell": {"a": 7.349, "c": 10.952}, "sites": [["Zn", "4a", 0, 0.75, 0.125], ["V", "8d", 0, 0, 0.5], ["Se", "16h", 0, 0.0082, 0.2643]], "relaxed_in": "r²SCAN", "starting_structure": "a guess, made by putting other elements into another crystal's structure, and relaxing or resizing it with learned potentials"}, "values": {"log_moment_slope_with_log_volume": 0.24, "hydrostatic_bulk_modulus_GPa": 76.0}, "ground_state": {"method": "r²SCAN", "program": "dft", "energy_above_hull_meV_per_atom": 45, "magnetic_order": "ferromagnetic"}, "notes_on_the_results": {"notes": ["With 2% less and more volume (steps of 0.02 in ln V), and the shape and atoms relaxed, in the same magnetic order, the pressure changes by +1.59 and −1.45 GPa, which is a bulk modulus of 76.0 GPa. Each 1% of volume changes a by 0.37% and c by 0.26%.", "The integral of the spin density's size, which is 0.72 μB per atom, changes by −0.50% when squeezed and by +0.47% when stretched, so d ln m/d ln V is 0.24. The net moment doesn't change.", "The remaining notes are on the crystal's structure and ground state.", "The crystal's relaxation began in space group Fd-3m with 14 atoms in the primitive cell, and didn't keep that symmetry."]}, "run_times": {"this_property": ["r²SCAN relaxation in a fixed cell, 5 runs (14 atoms, 7×7×7 k-mesh, spin-polarised): from 18 s (2 steps) to 77 s (3 steps) on 16 vCPUs, summing to 4.3 min."]}}